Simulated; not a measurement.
{"material": "GaN with Nd on 16.7% of the cation sites, stress-free", "series": ["GaN with 8 X on cation sites, in a cell of 48 formula units, stress-free: the element X changes", "GaN with n Nd on cation sites, in a cell of 48 formula units, stress-free: the number n changes"], "method": "Plane-wave PAW DFT in our DFT code, with static nuclei, in a neutral periodic cell of 48 formula units, Ga40Nd8N48. Structures were searched with the learned potential PET-MAD, which also proposed the steps, and relaxed on r²SCAN+rVV10's forces at the k-point (¼, ¼, ¼). Values in r²SCAN, PBEsol and LDA are each relaxed again in that functional, on its own lattice, and HSE06's are single points on the r²SCAN+rVV10 structures. Energies, gaps and charges are taken on four k-points that include Γ, after a search for lower electronic states, which also tries spin in the main method, and in the others if the gap is narrow. A gap is between the last filled and the first empty level there, a defect's included. The smooth cutoff is centred at 570 eV, or 510 eV in HSE06. The cell's size and c/a are free, and it keeps its hexagonal shape. The cations are in one fixed quasi-random arrangement. The 4f shell of Nd is held in the core. Coordinations are Hoppe's effective ones, with their weighted bond lengths. The dopants' and vacancies' sites aren't searched again in the reversed state, so it can differ in energy. Uniform reversal is a climbing elastic band on which the columns of atoms along c are held in step. The atoms are otherwise free. A barrier is its top over the starting state. That top wasn't tested for a second unstable direction, so a lower way may lie beside it. The polarisation is half the charge that a reversal moves along c, by Berry phases. Those phases, and the images' and the reversed state's energies, are at (¼, ¼, ¼). The steepest slope is the field along c at which the band's own path would run downhill throughout. Nothing is relaxed in a field, so it only estimates the intrinsic coercive field. Real films switch by nuclei and moving walls, at lower fields. The free path holds no atoms, and its barrier depends on the cell's size. It was searched with PET-MAD, on which its way between the saddles rests. The other methods have only the saddle that is highest in the main one.", "known_errors": ["The checks against measurements give mean differences, for r²SCAN+rVV10 unless another method is named. Our marks were set beforehand. A value's is in brackets, and changes between compositions or stresses have to be within 50% of their size, with 80% going the right way.", "The polarisation, against the remanent one of AlScN, AlBN, AlYN, AlGdN, GaScN and ZnMgO films: 7% off on 15 values (mark 10%); the changes are 37% off; 6 of 6 go the right way. This met our marks.", "The steepest slope of a uniform reversal's energy against its polarisation, in stress-free cells, against alloy films' coercive fields: 4.0 times as large on 9 values (mark 50%). This missed our marks. In clamped AlScN it's 6 times. Films switch by nuclei and moving walls.", "That slope's relative changes, against those of coercive fields: the changes are 39% off; 12 of 14 go the right way. This met our marks.", "Barriers have no measured values. Other dopants weren't checked, nor the effects of vacancies.", "VASP's r²SCAN+rVV10 differs by 1% on 6 barriers (of 228 meV per formula unit on average).", "In undoped crystals, on 24 barriers (of 409 meV per formula unit on average), the differences from the RPA are 3% for r²SCAN+rVV10, 4% for r²SCAN, 8% for PBEsol, 4% for LDA and 2% for HSE06.", "The free path is searched twice, the second time harder, and the lower sound one is kept. ", "Our DFT code warns that the Berry phases' mesh is coarse, but 2×2×4 k-points changed 7 polarisations by 0.2% at most.", "Another quasi-random arrangement of the dopants changed 12 uniform barriers by 4% on average, and 19 meV per formula unit at most."], "starting_state": {"r²SCAN+rVV10": {"a_A": 3.303, "c_A": 5.302, "c_over_a": 1.605, "mean_u": 0.3807, "least_and_most_buckling_of_a_column_A": [0.22, 0.76], "volume_per_cation_site_A3": 25.04, "by_element": {"Ga": {"coordination": 4.0, "bond_A": 1.963, "bader_charge_e": 1.63}, "Nd": {"coordination": 4.0, "bond_A": 2.301, "bader_charge_e": 1.89}, "N": {"coordination": 3.6, "bond_A": 1.979, "bader_charge_e": -1.67}}}, "gap_eV": {"r²SCAN+rVV10": 1.96, "HSE06": 2.83}}, "uniform_reversal": {"by the layered hexagonal structure": {"motion": "Each buckled layer flattens, and buckles the other way.", "barrier_meV_per_formula_unit": {"r²SCAN+rVV10": 397.0, "r²SCAN": 397.6, "PBEsol": 365.1, "LDA": 382.2, "HSE06": 393.4}, "polarisation_uC_per_cm2": {"r²SCAN+rVV10": 120.4, "r²SCAN": 119.8, "PBEsol": 119.8, "LDA": 122.3}, "steepest_slope_as_a_field_there_and_back_MV_per_cm": {"r²SCAN+rVV10": [32.1, 31.7], "r²SCAN": [32.2, 31.9], "PBEsol": [29.8, 29.4], "LDA": [31.5, 31.3]}, "reversed_state's_energy_meV_per_formula_unit": {"r²SCAN+rVV10": 7.5, "r²SCAN": 7.1, "PBEsol": 6.2, "LDA": 7.0}, "r²SCAN+rVV10": {"anions'_mean_travel_against_the_cations_A": 1.263, "effective_charge_of_an_anion_over_that_travel_e": -2.98, "images": {"charge_switched_uC_per_cm2": [0.0, 3.9, 12.1, 29.0, 55.1, 86.6, 120.8, 155.7, 187.5, 213.1, 229.4, 237.0, 240.8], "energy_meV_per_formula_unit": [0.0, 9.4, 47.8, 129.6, 251.0, 356.8, 397.2, 355.2, 246.4, 126.8, 50.3, 15.9, 7.5], "largest_force_left_eV_per_A": 0.06}}, "top": {"r²SCAN+rVV10": {"a_A": 3.43, "c_A": 4.927, "c_over_a": 1.437, "mean_u": 0.5002, "least_and_most_buckling_of_a_column_A": [-0.02, 0.02], "volume_per_cation_site_A3": 25.09, "by_element": {"Ga": {"coordination": 3.5, "bond_A": 1.952, "bader_charge_e": 1.64}, "Nd": {"coordination": 4.5, "bond_A": 2.322, "bader_charge_e": 1.9}, "N": {"coordination": 3.2, "bond_A": 1.966, "bader_charge_e": -1.68}}}, "gap_eV": {"r²SCAN+rVV10": 1.51, "HSE06": 2.26}}}}, "lowest_free_path_found": {"search": "PET-MAD relaxed 10 paths, towards 1 reversed state. The one that was kept, by its r²SCAN+rVV10 top, began as the route by the layered hexagonal structure, taken by single columns. It has 21 high summits in PET-MAD, of which r²SCAN+rVV10 refined 2.", "barrier_meV_per_formula_unit": {"r²SCAN+rVV10": 82.9, "r²SCAN": 76.1, "PBEsol": 79.2, "LDA": 85.2, "HSE06": 72.1}, "r²SCAN+rVV10": {"barrier_eV_per_cell": 3.98, "barrier_over_the_lowest_uniform_one": 0.21, "columns_at_the_top": {"under a fifth of the way": 10, "on their way": 1, "over four fifths of the way": 13}}, "top": {"r²SCAN+rVV10": {"a_A": 3.308, "c_A": 5.419, "c_over_a": 1.638, "mean_u": 0.5011, "least_and_most_buckling_of_a_column_A": [-0.8, 0.84], "volume_per_cation_site_A3": 25.68, "by_element": {"Ga": {"coordination": 3.9, "bond_A": 1.952, "bader_charge_e": 1.63}, "Nd": {"coordination": 4.2, "bond_A": 2.34, "bader_charge_e": 1.92}, "N": {"coordination": 3.5, "bond_A": 1.965, "bader_charge_e": -1.68}}}, "gap_eV": {"r²SCAN+rVV10": 1.79, "HSE06": 2.6}}}, "changes": {"from": "GaN, stress-free", "the barrier to uniform reversal by the layered hexagonal structure, in meV per formula unit": {"r²SCAN+rVV10": -93.2, "r²SCAN": -97.8, "PBEsol": -103.0, "LDA": -104.8, "HSE06": -96.3, "methods_agree_on_the_sign": "yes"}, "the barrier on the lowest free path found, in meV per formula unit": {"r²SCAN+rVV10": -43.3, "r²SCAN": -43.9, "PBEsol": -39.3, "LDA": -41.4, "HSE06": -44.3, "methods_agree_on_the_sign": "yes"}, "the polarisation that reverses by the layered hexagonal structure, in μC/cm²": {"r²SCAN+rVV10": -13.8, "r²SCAN": -13.7, "PBEsol": -13.9, "LDA": -14.3, "methods_agree_on_the_sign": "yes"}}, "r²SCAN+rVV10_structure_at_the_top_by_the_layered_hexagonal_structure": {"cell_A": [[10.289, 0.0, 0.0], [0.0, 11.88, 0.0], [0.0, 0.0, 9.854]], "fractional_positions": {"Ga": "0.9974 0.0039 0.9658; 0.1597 0.2443 0.9668; 0.9981 0.1625 0.2192; 0.1657 0.4099 0.1933; 0.9936 0.9999 0.4758; 0.1526 0.2472 0.4712; 0.9935 0.1667 0.7232; 0.1582 0.4035 0.7383; 0.0033 0.5009 0.9497; 0.1517 0.7603 0.9648; 0.0096 0.6763 0.2165; 0.1609 0.9297 0.1942; 0.9951 0.5010 0.4939; 0.1542 0.7549 0.4700; 0.9946 0.6706 0.7276; 0.1550 0.9269 0.7417; 0.3309 0.0022 0.9654; 0.5025 0.2487 0.9820; 0.3272 0.1714 0.2033; 0.5010 0.3992 0.2125; 0.5028 0.2460 0.4584; 0.3285 0.1617 0.7355; 0.3339 0.4907 0.9674; 0.5009 0.7504 0.9539; 0.4966 0.9319 0.2197; 0.5054 0.7535 0.4868; 0.5067 0.9211 0.7198; 0.8330 0.2559 0.9651; 0.6702 0.1598 0.2409; 0.6730 0.9959 0.4734; 0.8351 0.2482 0.4797; 0.6697 0.1595 0.7014; 0.8386 0.4190 0.7220; 0.6710 0.5012 0.9695; 0.8417 0.7470 0.9685; 0.8457 0.9197 0.2383; 0.6715 0.4998 0.4727; 0.8411 0.7499 0.4786; 0.6816 0.6735 0.7229; 0.8390 0.9160 0.7073", "Nd": "0.3261 0.0049 0.4724; 0.5132 0.4020 0.7253; 0.3240 0.6671 0.2102; 0.3196 0.4825 0.4597; 0.3243 0.6721 0.7236; 0.6735 0.0009 0.9711; 0.8487 0.4165 0.2245; 0.6684 0.6760 0.2222", "N": "0.0008 0.0065 0.2165; 0.1556 0.2460 0.1917; 0.9993 0.1602 0.4858; 0.1276 0.3990 0.4674; 0.9931 0.0049 0.7255; 0.1623 0.2405 0.7464; 0.9875 0.1671 0.9573; 0.1642 0.4134 0.9653; 0.0360 0.5219 0.2172; 0.1476 0.7732 0.1791; 0.0055 0.6620 0.4927; 0.1392 0.9083 0.4676; 0.0033 0.4984 0.7270; 0.1392 0.7696 0.7563; 0.9945 0.6612 0.9515; 0.1642 0.9318 0.9693; 0.3297 0.0078 0.2116; 0.5024 0.2363 0.2223; 0.3251 0.1982 0.4607; 0.5261 0.4050 0.4645; 0.3254 0.9984 0.7262; 0.4990 0.2144 0.7163; 0.3359 0.1678 0.9774; 0.4992 0.4119 0.9701; 0.3353 0.4670 0.2114; 0.4932 0.7796 0.2169; 0.3266 0.6878 0.4712; 0.5193 0.9118 0.4896; 0.3138 0.4809 0.7170; 0.5242 0.7584 0.7240; 0.3388 0.6578 0.9668; 0.4794 0.9099 0.9504; 0.6694 0.9975 0.2297; 0.8354 0.2286 0.2460; 0.6662 0.1606 0.4708; 0.8320 0.4209 0.4816; 0.6782 0.9987 0.7152; 0.8290 0.2531 0.6987; 0.6708 0.1902 0.9714; 0.8424 0.4163 0.9647; 0.6482 0.4876 0.1954; 0.8616 0.7609 0.2523; 0.6662 0.6621 0.4794; 0.8346 0.9182 0.4684; 0.6938 0.5155 0.7461; 0.8380 0.7558 0.6948; 0.6733 0.6746 0.9651; 0.8591 0.9013 0.9775"}}, "run_times": ["one route's r²SCAN+rVV10 relaxations and elastic bands in our DFT code, with starts and steps from PET-MAD (96 atoms): 2,806 s on 8 vCPUs (Intel Xeon).", "a search for paths with PET-MAD, and its r²SCAN+rVV10 saddles in our DFT code, 2 runs (96 atoms): 2,046 to 3,910 s each on 16 vCPUs (AMD EPYC, Intel Xeon).", "r²SCAN+rVV10 single points in our DFT code, with a search for lower electronic states and Bader charges (96 atoms): 1,488 s on 8 vCPUs (Intel Xeon).", "the phases, bands and saddle relaxed again in r²SCAN, in our DFT code, with steps from PET-MAD (96 atoms): 1,484 s on 8 vCPUs (Intel Xeon).", "r²SCAN single points in our DFT code, with a search for lower electronic states (96 atoms): 969 s on 8 vCPUs (Intel Xeon).", "the phases, bands and saddle relaxed again in PBEsol, in our DFT code, with steps from PET-MAD (96 atoms): 1,310 s on 8 vCPUs (Intel Xeon).", "PBEsol single points in our DFT code, with a search for lower electronic states (96 atoms): 453 s on 8 vCPUs (Intel Xeon).", "the phases, bands and saddle relaxed again in LDA, in our DFT code, with steps from PET-MAD (96 atoms): 1,748 s on 8 vCPUs (Intel Xeon).", "LDA single points in our DFT code, with a search for lower electronic states (96 atoms): 228 s on 8 vCPUs (AMD EPYC).", "HSE06 single points in our DFT code, with a search for lower electronic states (96 atoms): 2,683 s on 16 vCPUs (Intel Xeon).", "r²SCAN+rVV10 single points in our DFT code, with a search for lower electronic states and Berry phases (96 atoms): 1,146 s on 8 vCPUs (Intel Xeon).", "r²SCAN single points in our DFT code, with a search for lower electronic states and Berry phases (96 atoms): 1,325 s on 8 vCPUs (Intel Xeon).", "PBEsol single points in our DFT code, with a search for lower electronic states and Berry phases (96 atoms): 910 s on 8 vCPUs (Intel Xeon).", "LDA single points in our DFT code, with a search for lower electronic states and Berry phases (96 atoms): 888 s on 8 vCPUs (Intel Xeon)."]}